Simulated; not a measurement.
{"formula": "NaAcCu2Sb2", "space_group": "P-3m1", "property": "relaxed structure and formation energy", "method": {"name": "r²SCAN+rVV10", "program": "dft", "known_error": "On compounds with a large volume per atom in our tests, it missed measured formation enthalpies by 0.06 eV per atom and volumes by 1.7% on average."}, "notes": ["A learned potential took the relaxation's first steps, and DFT finished it. No distortion of lower symmetry was looked for, except any that an order of spins or orbitals brings, so the crystal may be unstable against one.", "The values with spin–orbit coupling rest on a further run, with no atom moved. All the others leave it out.", "The hull is built from a list of measured and predicted phases of these elements, in the same method. Most of those were relaxed by a learned potential and then loosely by DFT, which in a few left the potential's cell as it was.", "In our tests the cohesive energies of 22 transition metals missed by 0.4 eV per atom on average, and a compound carries its elements' errors in proportion.", "The states at the Fermi level are averaged over about 0.1 eV.", "The formation energy is relative to bcc Na, fcc Ac, fcc Cu and rhombohedral Sb.", "Our list of phases has no other structure of this formula, so none was compared.", "Actinium has no stable isotope, so this crystal is radioactive."], "structure": {"cell": {"a": 4.493, "c": 8.376}, "sites": [["Na", "1a", 0, 0, 0], ["Ac", "1b", 0, 0, 0.5], ["Cu", "2d", "1/3", "2/3", 0.2338], ["Sb", "2d", "1/3", "2/3", 0.7613]], "relaxed_in": "r²SCAN+rVV10", "before_relaxation": {"source": "a calculated one from the Alexandria database", "space_group": "P-3m1", "cell": {"a": 4.534, "c": 8.561}, "sites": [["Na", "1a", 0, 0, 0], ["Ac", "1b", 0, 0, 0.5], ["Cu", "2d", "1/3", "2/3", 0.2426], ["Sb", "2d", "1/3", "2/3", 0.7567]]}}, "values": {"formation_energy_eV_per_atom": -0.623, "energy_above_hull_meV_per_atom": 26, "cohesive_energy_eV_per_atom": 3.76, "band_gap_eV": 0.0, "states_at_fermi_level_per_eV_per_atom": 0.1, "unenhanced_sommerfeld_coefficient_mJ_per_K2_per_mol_of_atoms": 0.24, "density_g_per_cm3": 7.04, "volume_Å3_per_atom": 24.41, "magnetic_order": "none", "formation_energy_with_spin_orbit_eV_per_atom": -0.623, "band_gap_with_spin_orbit_eV": 0.0, "states_at_fermi_level_with_spin_orbit_per_eV_per_atom": 0.1, "dimensions_of_bonding": 3, "is_polar": false, "nearest_neighbours_Å": {"Cu–Sb": 2.59, "Na–Cu": 3.25, "Ac–Sb": 3.39}, "neighbours": {"Na": "6 Cu at 3.25 Å and 6 Sb at 3.28 Å", "Ac": "6 Sb at 3.39 Å and 6 Cu at 3.42 Å", "Cu": "3 Sb at 2.59 Å, 3 Na at 3.25 Å and 3 Ac at 3.42 Å", "Sb": "3 Cu at 2.59 Å, 3 Na at 3.28 Å and 3 Ac at 3.39 Å"}, "lowest_mixture_of_other_formulas": [{"formula": "AcCuSb2", "space_group": "P4/nmm", "share_of_atoms": 0.444, "formation_energy_eV_per_atom": -0.805, "structure_is_by_analogy": true}, {"formula": "Na3Sb", "space_group": "P6_3/mmc", "share_of_atoms": 0.222, "formation_energy_eV_per_atom": -0.56, "structure_is_from": "the Materials Project"}, {"formula": "Cu", "share_of_atoms": 0.222}, {"formula": "AcSb", "space_group": "Fm-3m", "share_of_atoms": 0.111, "formation_energy_eV_per_atom": -1.499, "structure_is_by_analogy": true}], "energy_above_that_mixture_meV_per_atom": 26}, "notes_on_the_results": {"notes": ["No lower state came from starting with parallel spins.", "It has no gap, as the valence and conduction bands overlap, by at least 0.56 eV.", "With spin–orbit coupling it has no gap, as the valence and conduction bands overlap by at least 0.68 eV. Without it there is none, as they overlap by at least 0.56 eV. The two overlaps come from different k-points, so a change in them needn't all be the coupling's."]}, "run_times": {"relaxation_and_ground_state": ["The learned potential PET-MAD, first guess at the structure, which DFT may not use (6 atoms): 11 s on 4 vCPUs (AMD EPYC).", "r²SCAN+rVV10 single point, 5 runs (6 atoms): from 15 s (243 k-points, light settings) to 57 s (243 k-points, spin-polarised, light settings) on 4 vCPUs (Intel Xeon), summing to 3.0 min.", "r²SCAN+rVV10 relaxation (6 atoms, 320 k-points, 8 steps): 2.0 min on 16 vCPUs (Intel Xeon).", "r²SCAN+rVV10 single point with band energies, 2 runs (6 atoms, 375 k-points): 30 s (bands at 208 k-points) and 33 s (bands at 586 k-points) on 16 vCPUs (Intel Xeon).", "r²SCAN+rVV10 single point with band energies (6 atoms, 375 k-points, bands at 21 k-points): 34 s on 4 vCPUs (Intel Xeon).", "r²SCAN+rVV10 single point with density of states (6 atoms, 196 k-points, 1,568-point k-mesh for the density of states): 20 s on 16 vCPUs (Intel Xeon).", "r²SCAN+rVV10+SOC single point with density of states (6 atoms, 196 k-points, 1,568-point k-mesh for the density of states): 82 s on 16 vCPUs (Intel Xeon).", "r²SCAN+rVV10+SOC single point with band energies (6 atoms, 196 k-points, bands at 10 k-points): 38 s on 16 vCPUs (Intel Xeon).", "Together these used 1.7 vCPU-hours."]}}